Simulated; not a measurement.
{"formula": "TbAlTeO6", "space_group": "P312", "property": "relaxed structure and formation energy", "method": {"name": "r²SCAN", "program": "our DFT code", "known_error": "On compounds of trivalent lanthanides with 4f in the core in our tests, it missed measured volumes by 1.5% and five formation enthalpies by 0.1 eV per atom on average. Its competing phases and elements may have used any of our builds. Put on one zero, their energies agreed within 0.13 meV per atom in nine of ten, but about one magnetic run in fifty ended in another state."}, "notes": ["A learned potential took the relaxation's first steps, and DFT finished it. No distortion of lower symmetry was looked for, except any that an order of spins or orbitals brings, so the crystal may be unstable against one.", "The values with spin–orbit coupling rest on a further run, with no atom moved. All the others leave it out. In our tests on six compounds, our DFT code and VASP differed by 0.01 eV per atom on average in the coupling's effect on the formation energy.", "The hull is built from a list of measured and predicted phases of these elements, in the same method. Most of those were relaxed by a learned potential and then loosely by DFT, which in a few left the potential's cell as it was.", "Our list of phases has no other structure of this formula, so none was compared.", "Tb is calculated as trivalent, with its 4f electrons held in the core, so their moment and levels are left out. Its PAW file is pslibrary's, regenerated with an added f projector that was set by agreement with VASP.", "Holding 4f in the core leaves false steps in formation energy from one lanthanide to the next. In our tests against measurement, and relative to La₂O₃, the sesquioxides in plain r²SCAN are bound too weakly by 0.4 eV for each Pr, 0.25 for Nd and 0.1 for Sm, and too strongly by up to 0.1 for Tb to Er and 0.2 for Tm. Gd's and Lu's, with 4f in the valence, are 0.15 and 0.2 too weak on that scale. The steps are smaller in alloys. The energy above the hull mostly cancels these steps. A frozen 4f shell overstates the lanthanides' contraction. In our r²SCAN tests against measured cells, insulators' volumes were typically 2% too large with Pr or Nd and 1 to 2% too small with Dy to Tm, against 0.5% too large with Y, La or Lu. Tb's filled 4f level can really lie above the anions' bands, and narrow the gap greatly. Tb₂O₃'s measured optical gap is 3.8 eV (quoted by Gillen et al., arXiv:1208.0503), while in our test HSE06 gave 5.1 with Tb's 4f shell frozen.", "The gap in r²SCAN is usually too narrow, unless a real 4f level lies inside it.", "Its values with spin–orbit coupling are our DFT code's without it, plus the changes that VASP finds in r²SCAN, since our DFT code can't add it with our PAW files that hold 4f electrons in the core."], "structure": {"cell": {"a": 5.021, "c": 4.924}, "sites": [["Tb", "1a", 0, 0, 0], ["Al", "1d", "1/3", "2/3", 0.5], ["Te", "1f", "2/3", "1/3", 0.5], ["O", "6l", 0.0018, 0.3675, 0.7149]], "relaxed_in": "r²SCAN", "before_relaxation": {"source": "a calculated one from the Alexandria database", "space_group": "P312", "cell": {"a": 5.074, "c": 4.963}, "sites": [["Tb", "1a", 0, 0, 0], ["Al", "1d", "1/3", "2/3", 0.5], ["Te", "1f", "2/3", "1/3", 0.5], ["O", "6l", 0.003, 0.3677, 0.716]]}}, "values": {"formation_energy_eV_per_atom": -2.598, "energy_above_hull_meV_per_atom": 0, "band_gap_eV": 4.32, "gap_is_direct": false, "least_direct_gap_eV": 4.62, "density_g_per_cm3": 6.32, "volume_Å3_per_atom": 11.95, "magnetic_order_without_4f_moments": "none", "formation_energy_with_spin_orbit_eV_per_atom": -2.588, "band_gap_with_spin_orbit_eV": 4.32, "least_direct_gap_with_spin_orbit_eV": 4.62, "dimensions_of_bonding": 3, "is_polar": false, "nearest_neighbours_Å": {"Al–O": 1.91, "Te–O": 1.92, "Tb–O": 2.32}, "neighbours": {"Tb": "6 O at 2.32 Å [TbO₆ octahedron, angles 87 to 93°]", "Al": "6 O at 1.91 Å [AlO₆ octahedron, angles 82 to 94°]", "Te": "6 O at 1.92 Å [TeO₆ octahedron, angles 81 to 94°]", "O": "1 Al at 1.91 Å, 1 Te at 1.92 Å (Al–O–Te 98°) and 1 Tb at 2.32 Å"}, "shortest_distances_of_other_pairs_Å": {"Tb–Al": 3.8}, "lowest_mixture_of_other_formulas": [{"formula": "Al2TeO6", "space_group": "P4_2/mnm", "share_of_atoms": 0.5, "formation_energy_eV_per_atom": -2.38, "structure_is_by_analogy": true}, {"formula": "Tb2TeO6", "space_group": "P2_12_12_1", "share_of_atoms": 0.5, "formation_energy_eV_per_atom": -2.801, "structure_is_by_analogy": true}], "energy_above_that_mixture_meV_per_atom": -8}, "notes_on_the_results": {"notes": ["Through its 6 O, Tb shares corners with 6 Al and 6 Te. Through its 6 O, Al shares edges with 3 Te, and corners with 6 Tb. Through its 6 O, Te shares edges with 3 Al, and corners with 6 Tb.", "The formation energy is relative to hcp Tb (taken without spin, though weak 5d moments would lower that metal by about 20 meV per atom in r²SCAN with 4f frozen), fcc Al, trigonal Te and O₂ molecules.", "The relaxed crystal is itself among the listed phases, one from Alexandria.", "No moments survive from a start with parallel spins.", "The band gap is indirect, from a point near k = (0.25, 0.12, 0) to Γ. The least direct gap lies at Γ. Here k is in the reciprocal axes of the conventional cell.", "In VASP's r²SCAN, the gap with spin–orbit coupling is 4.29 eV, against 4.30 eV without it."]}, "run_times": {"relaxation_and_ground_state": ["The learned potential PET-OMat, first guess at the structure, which DFT may not use (9 atoms): 8 s on 4 vCPUs (Intel Xeon).", "Our DFT code, r²SCAN single point, 2 runs (9 atoms): 14 s (96 k-points, spin-polarised) and 25 s (8×8×8 k-mesh) on 4 vCPUs (Intel Xeon).", "Our DFT code, r²SCAN relaxation (9 atoms, 96 k-points, 5 steps): 17 s on 4 vCPUs (Intel Xeon).", "Our DFT code, r²SCAN single point with band energies, 2 runs (9 atoms, 96 k-points): 11 s (bands at 24 k-points) and 16 s (bands at 81 k-points) on 4 vCPUs (Intel Xeon)."]}}